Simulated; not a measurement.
{"formula": "Ba2Mg3H10", "space_group": "C2/m", "property": "electronic permittivity and Born charges", "method": {"name": "HSE06 perturbation theory, with the ions held, on the structure from r²SCAN", "program": "dft", "known_error": "In our tests of HSE06 on 19 crystals without moments, the electronic permittivity was typically 2% from the measured one, and at worst 35% too low."}, "notes": ["The indices and the reflectance, at normal incidence, hold well below the gap and above the vibrations, and the polarisability is by Clausius and Mossotti's relation. A single permittivity is a mean over directions, and the single index and the reflectance follow from the mean electronic permittivity. The principal indices are listed lowest first, and the birefringence is their spread.", "Tensors have x along a and y in the plane of a and b, and a Born tensor is that of the atom at its site's listed position, with a row for each direction of the field. An element's sites are numbered in the structure's order.", "The structure's stability wasn't tested in HSE06.", "The remaining notes are on the crystal's structure and ground state.", "The gap in r²SCAN is typically 20 to 30% too narrow, by our tests."], "values": {"electronic_permittivity": 4.06, "refractive_index": 2.02, "principal_refractive_indices": [2.003, 2.017, 2.028], "birefringence": 0.025, "reflectance_below_the_gap": 0.113, "electronic_polarisability_Å3_per_formula_unit": 22.9, "electronic_permittivity_tensor": [[4.06, 0, -0.01], [0, 4.11, 0], [-0.01, 0, 4.02]], "born_charges_e": [{"site": "Ba1", "mean": 2.35, "tensor": [[2.28, 0, -0.03], [0, 2.53, 0], [-0.06, 0, 2.24]]}, {"site": "Ba2", "mean": 2.42, "tensor": [[2.42, 0, -0.05], [0, 2.4, 0], [-0.04, 0, 2.44]]}, {"site": "Mg1", "mean": 1.79, "tensor": [[1.93, 0, -0.02], [0, 1.92, 0], [-0.03, 0, 1.53]]}, {"site": "Mg2", "mean": 1.76, "tensor": [[1.69, 0, 0.02], [0, 1.86, 0], [0.04, 0, 1.72]]}, {"site": "Mg3", "mean": 1.89, "tensor": [[1.9, 0, 0.09], [0, 1.71, 0], [0.13, 0, 2.06]]}, {"site": "H1", "mean": -1.08, "tensor": [[-1.07, 0.05, -0.01], [0.06, -1.16, -0.04], [-0.03, -0.01, -1.02]]}, {"site": "H2", "mean": -1.0, "tensor": [[-1.1, 0, -0.09], [0, -1.05, 0], [-0.15, 0, -0.86]]}, {"site": "H3", "mean": -1.0, "tensor": [[-1.08, 0, 0.03], [0, -0.99, 0], [0.04, 0, -0.92]]}, {"site": "H4", "mean": -1.06, "tensor": [[-0.93, 0, 0.02], [0, -1.14, 0], [0.04, 0, -1.1]]}, {"site": "H5", "mean": -1.06, "tensor": [[-0.88, 0, -0.02], [0, -1.12, 0], [-0.03, 0, -1.16]]}, {"site": "H6", "mean": -0.99, "tensor": [[-0.78, 0, 0], [0, -0.98, 0], [0, 0, -1.2]]}, {"site": "H7", "mean": -0.99, "tensor": [[-1.13, -0.04, -0.01], [-0.02, -0.96, -0.01], [-0.02, 0.02, -0.88]]}, {"site": "H8", "mean": -1.03, "tensor": [[-1.07, 0.04, 0.05], [0.07, -1.03, -0.01], [0.06, -0.05, -0.98]]}]}, "structure": {"cell": {"a": 17.936, "b": 5.835, "c": 7.836, "beta": 111.92}, "sites": [["Ba", "4i", 0.1149, 0, 0.7238], ["Ba", "4i", 0.215, 0, 0.3064], ["Mg", "4g", 0, 0.2457, 0], ["Mg", "4i", 0.3266, 0, 0.988], ["Mg", "4i", 0.4268, 0, 0.5547], ["H", "4e", 0.25, 0.25, 0], ["H", "4h", 0, 0.2811, 0.5], ["H", "4i", 0.0226, 0, 0.1804], ["H", "4i", 0.2671, 0, 0.7265], ["H", "4i", 0.3651, 0, 0.2552], ["H", "4i", 0.4771, 0, 0.8231], ["H", "8j", 0.1097, 0.2405, 0.0177], ["H", "8j", 0.1502, 0.2639, 0.4847]], "relaxed_in": "r²SCAN", "starting_structure": "a calculated one from the Materials Project"}, "ground_state": {"method": "r²SCAN", "program": "dft", "energy_above_hull_meV_per_atom": 0, "magnetic_order": "none"}, "run_times": {"this_property": ["HSE06 single point (30 atoms, 9 k-points): 11 s on 16 vCPUs (Intel Xeon).", "HSE06 DFPT permittivity and Born charges with their ground state (30 atoms, 9 k-points, further k-points of its own for the field's response): 64 s on 16 vCPUs (AMD EPYC).", "Together these used 20 vCPU-minutes."]}}